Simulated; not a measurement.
{"formula": "Ca2Ru1.5Sb0.5O7", "space_group": "Fd-3m", "property": "random alloy", "of": {"alloy": "Ca2(Ru1-xSbx)2O7", "x": 0.25}, "method": {"name": "r²SCAN on a special quasirandom cell of 88 atoms, at 0 K and without the entropy of mixing; the gap is HSE06's without spin–orbit coupling, from that cell's highest filled level to its lowest empty one", "program": "The DFT code, and icet 4.0 for the arrangement", "known_error": "In our one test on a magnet of a 4d or 5d metal HSE06's gap was about 2 eV wider than the measured one, and in 44 magnetic insulators of 3d metals it missed by 0.7 eV on average."}, "notes": ["The gap is that of one small arrangement, whose outermost levels may lie on a few atoms, so it can differ in a larger cell.", "In our tests two codes' mixing energies differed by up to 1.3 meV per atom, which here would be 0.04 eV in the interaction parameter.", "Without a U, r²SCAN's gap in a compound with moments on an open d shell can be several times too narrow, or missing.", "HSE06 can hold up the moments of an open d shell, and open a false gap in a compound that is really a metal, or make a real gap far too wide.", "r²SCAN can choose the wrong magnetic order for an end member, or give one to a crystal that really has none.", "Spin–orbit coupling is left out, though it is strong on Ru, and can change or remove the moments, and with them the order and any gap.", "The cell holds only 4 Sb atoms, so it is a rough stand-in for a random alloy.", "The distances are means over each shared site's 6 nearest atoms.", "The formation energy is relative to fcc Ca, hcp Ru, rhombohedral Sb and O₂ molecules."], "structure": {"origin_choice": 2, "cell": {"a": 10.241}, "sites": [["Ca", "16c", 0, 0, 0], [{"Ru": 0.75, "Sb": 0.25}, "16d", 0.5, 0.5, 0.5], ["O", "8a", 0.125, 0.125, 0.125], ["O", "48f", 0.4296, 0.125, 0.125]], "relaxed_in": "r²SCAN", "starting_structure": "one between the relaxed Ca2Ru2O7 and Ca2Sb2O7, both begun in the structure of Ca2Ru2O7, which is a calculated one from the Materials Project"}, "values": {"band_gap_eV": 0.88, "mixing_energy_meV_per_atom": 9.8, "interaction_parameter_eV_per_shared_site": 0.286, "formation_energy_eV_per_atom": -2.054, "net_spin_moment_μB_per_atom": null, "mean_sizes_of_spin_moments_in_atomic_spheres_μB": {"Ru": 1.42, "O": 0.07}, "density_g_per_cm3": 5.01, "volume_Å3_per_atom": 12.2, "volume_above_vegards_law_percent": 0.2, "mean_nearest_neighbour_distances_Å": {"Ru–O": 1.94, "Sb–O": 1.98}}, "ground_state": {"method": "r²SCAN", "program": "dft", "energy_above_hull_meV_per_atom": 23}, "notes_on_the_results": {"notes": ["Among measured and predicted phases the hull is of Ca2Ru2O7 (Ima2) and Ca2Sb2O7 (Imma), and lies 13 meV per atom below the end members in this structure, from which the mixing energy is taken.", "The cell's spins were started in the antiferromagnetic order that was found for Ca2Ru2O7. No other start was tried, so a lower state may exist, and a real alloy's spins may be disordered. The mixing energy is taken from each end member's own lowest state, which for Ca2Sb2O7 has no moments.", "The cell's net moment of 0.07 μB per atom doesn't count as a value, since it depends on how this one arrangement shares the atoms between the two directions of spin.", "The structure is the supercell's average, in Ca2Ru2O7's symmetry, and the atoms lie up to 0.08 Å from its sites. A learned potential took the relaxation's first steps, and DFT finished it."]}, "run_times": {"this_property": ["r²SCAN single point, 4 runs (22 atoms): from 7 s (5×5×5 k-mesh, light settings) to 15 s (4×4×4 k-mesh, spin-polarised) on 4 vCPUs (AMD EPYC), summing to 46 s.", "r²SCAN single point, 9 runs (spin-polarised): from 14 s (22 atoms, 5×5×5 k-mesh, light settings) to 30 s (44 atoms, 245 k-points) on 16 vCPUs, summing to 3.0 min.", "r²SCAN relaxation, 3 runs (spin-polarised): from 15 s (22 atoms, 6×6×6 k-mesh, 5 steps) to 71 s (44 atoms, 72 k-points, 6 steps) on 16 vCPUs (AMD EPYC), summing to 2.5 min.", "r²SCAN single point with band energies, 3 runs (44 atoms, 72 k-points, spin-polarised): from 40 s (bands at 7 k-points) to 1.7 min (bands at 32 k-points) on 16 vCPUs, summing to 3.4 min.", "The learned potential PET-MAD, first guess at the structure, which DFT may not use (22 atoms): 13 s on 4 vCPUs (Intel Xeon).", "r²SCAN single point, 2 runs (22 atoms): 11 s (5×5×5 k-mesh) and 16 s (4×4×4 k-mesh, spin-polarised) on 4 vCPUs (AMD EPYC).", "r²SCAN single point (88 atoms, 45 k-points, spin-polarised): 4.5 min on 16 vCPUs (AMD EPYC).", "r²SCAN relaxation (22 atoms, 4×4×4 k-mesh, 5 steps): 14 s on 4 vCPUs (AMD EPYC).", "r²SCAN relaxation (88 atoms, 3×3×3 k-mesh, spin-polarised, 6 steps): 4.5 min on 16 vCPUs (AMD EPYC).", "r²SCAN single point with band energies, 3 runs: from 8 s (22 atoms, 5×5×5 k-mesh, bands at 32 k-points) to 13 min (88 atoms, 45 k-points, bands at 124 k-points, spin-polarised) on 16 vCPUs, summing to 20 min.", "r²SCAN single point with band energies (22 atoms, 5×5×5 k-mesh, bands at 2 k-points): 9 s on 4 vCPUs (AMD EPYC).", "The learned potential PET-OMat, relaxations of the shaken end members, with the choice of their supercell (88 atoms): 32 s on 4 vCPUs (Intel Xeon).", "icet and the learned potential PET-OMat, search for a special quasirandom structure, and its relaxation to start DFT from (88 atoms): 45 s on 4 vCPUs (AMD EPYC).", "HSE06 single point, 2 runs (88 atoms, 8 k-points, spin-polarised): 3.0 to 8.7 min each on 32 vCPUs (AMD EPYC).", "PBEsol+U single point, 6 runs (88 atoms, 4 k-points, spin-polarised): 27 to 32 s each on 16 vCPUs (AMD EPYC), summing to 3.0 min.", "PBEsol+U search for the lowest filling of the orbitals (88 atoms, 4 k-points, spin-polarised, light settings): 52 s on 16 vCPUs (AMD EPYC).", "Together these used 17 vCPU-hours.", "Its runs, timed or not, include those on its pure end members."]}}